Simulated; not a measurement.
{"formula": "HgCdTeSe", "space_group": "R3m", "property": "doping limits", "method": {"name": "r²SCAN+rVV10 supercells of the charged native defects, at one k-point, corrected for their size, and set against HSE06's band edges", "program": "VASP 6.6.1, with our DFT code for the band edges and the permittivity, and pydefect 0.10.1 for the correction", "known_error": "Where two crystals' limits differed by 0.75 eV or more, the one with the lower value had reached the higher measured carrier density in 26 of 26 p-type pairs, mostly against three oxides, and 36 of 47 n-type ones, and in wide gaps the limits can be too hopeful by 0.7 eV or more."}, "notes": ["A limit is the Fermi level at which the first of these native defects costs nothing, and says nothing of whether a dopant dissolves or is shallow."], "caution": "The crystal's structure or ground state is in some doubt; see the notes after the results.", "values": {"host_band_gap_eV": 0.4, "p_type_limit_above_valence_band_eV": -0.4, "n_type_limit_below_conduction_band_eV": -0.44, "growth_for_these_limits": "the best for each doping"}, "structure": {"cell": {"a": 4.474, "c": 21.856}, "sites": [["Hg", "3a", 0, 0, 0], ["Cd", "3a", 0, 0, 0.4892], ["Te", "3a", 0, 0, 0.6189], ["Se", "3a", 0, 0, 0.122]], "relaxed_in": "r²SCAN+rVV10", "starting_structure": "a calculated one from the Alexandria database"}, "ground_state": {"method": "r²SCAN+rVV10", "program": "our DFT code", "energy_above_hull_meV_per_atom": 41, "magnetic_order": "none"}, "notes_on_the_results": {"notes": ["The limits are from vacancies of Hg, Cd, Te and Se; interstitial Hg, Cd, Te and Se; the antisites Se on Hg, Se on Cd, Te on Hg, Te on Cd, Hg on Se, Hg on Te, Cd on Se and Cd on Te. Net charges are in brackets, with any spin. With its electrons paired, each is taken at its usual charges, or, if it has none, at growing charges of both signs, up to one that is too great for it, and beyond 4 only as far as its ions' full charges lead. Unpaired electrons are tried where one of those states has a level for them. A listed state needn't be the defect's stable one anywhere in the gap, and at a high charge may include carriers that the host traps beside it. The supercell has 48 atoms, and its images lie 11.8 Å apart. There, at one mean-value k-point, away from Γ, VASP relaxed 76 defect structures with PBEsol, and then, with r²SCAN+rVV10, each defect's best at each charge that it held. A relaxation stops, often at its first step in the second functional, once it is predicted to gain under 4 meV more in the first or 8 meV in the second, and that gain is counted. One that runs out of steps may have up to 50 meV left. The size correction (after Kumagai and Oba) uses a static permittivity of 13.4 to 15.1 by axis, from our DFT code's perturbation theory with r²SCAN. That functional gives this crystal next to no gap, so the permittivity is a rough one, from a coarse k-mesh that avoids the points of high symmetry.", "Aligned by the mean electrostatic potential, HSE06's valence-band top lies 0.19 eV below r²SCAN+rVV10's, and its conduction-band bottom 0.21 eV above r²SCAN+rVV10's, whose gap is 0.00 eV with the supercell's settings. Since its bands meet or nearly do, r²SCAN+rVV10's edges needn't be the same states as HSE06's, so whatever rests on them is rough. Spin–orbit coupling is left out, and may narrow that gap by up to a few tenths of an eV. The chemical potentials are bounded by the crystal's competing phases, calculated in our DFT code with r²SCAN+rVV10 at 0 K. Any lower form of its own formula is ignored. These energies put the crystal 41 meV per atom above its competing phases of other formulas, so it is taken as level with them, which narrows the chemical potentials' range or fixes them.", "p-type limit: −0.40 eV, counted from the valence-band top into the gap, and so inside the band. Only with the Fermi level there would interstitial Hg (2+) and interstitial Cd (2+) cost nothing. This is with chemical potentials, counted from the elements at 0 K, of −0.32 eV for Hg, −1.15 eV for Cd, 0.00 eV for Te and −0.30 eV for Se, in equilibrium with elemental Te, solid CdSe from the Materials Project and solid HgTe from the Materials Project.", "In that growth, with the Fermi level at the valence-band top, the formation energies, in the order in which the donors would pin it, are 0.80 eV for interstitial Hg (2+), 0.80 eV for interstitial Cd (2+), 1.16 eV for Te on Hg (2+), 1.18 eV for Hg on Te (2+), 1.19 eV for the Te vacancy (2+), 1.59 eV for Te on Cd (2+), 1.61 eV for Hg on Se (2+), 1.63 eV for the Se vacancy (2+), 3.29 eV for Cd on Se (4+), 1.75 eV for Se on Hg (2+), 2.47 eV for Cd on Te (2+), 2.57 eV for Se on Cd (2+), 1.32 eV for Te on Hg (+, spin 1/2), 1.33 eV for Te on Cd (+, spin 1/2), 2.95 eV for Cd on Se (2+) and 1.66 eV for Se on Hg (+, spin 1/2). Where a defect costs more at a greater charge, by these energies it never takes that charge with the Fermi level in the gap. Interstitial Hg (2+) has 3 Te at 2.87 Å, 1 Se at 2.87 Å, 3 Hg at 3.22 to 3.29 Å and 3 Cd at 3.36 to 3.40 Å.", "n-type limit: −0.44 eV, counted from the conduction-band bottom into the gap, and so inside the band. Only with the Fermi level there would the Hg vacancy (2−) cost nothing. This is with chemical potentials, counted from the elements at 0 K, of 0.00 eV for Hg, −0.95 eV for Cd, −0.32 eV for Te and −0.51 eV for Se, in equilibrium with elemental Hg, solid CdSe from the Materials Project, solid HgTe from the Materials Project and solid HgSe from the Materials Project.", "In that growth, with the Fermi level at the conduction-band bottom, the formation energies, in the order in which the acceptors would pin it, are 0.89 eV for the Hg vacancy (2−), 0.97 eV for the Cd vacancy (2−), 1.51 eV for the Te vacancy (2−), 3.79 eV for Hg on Te (4−), 2.91 eV for Hg on Te (3−, spin 1/2), 4.71 eV for Cd on Te (4−), 4.05 eV for Cd on Te (3−, spin 1/2), 2.75 eV for Hg on Se (2−), 4.24 eV for Hg on Se (3−, spin 1/2), 1.42 eV for the Te vacancy (−, spin 1/2), 5.80 eV for Hg on Se (4−), 3.02 eV for the Se vacancy (2−), 1.61 eV for Hg on Te (−, spin 1/2), 6.93 eV for Cd on Se (4−), 3.74 eV for interstitial Se (2−), 1.89 eV for the Se vacancy (−, spin 1/2), 3.97 eV for Cd on Se (2−), 2.19 eV for Hg on Se (−, spin 1/2), 2.69 eV for Cd on Te (−, spin 1/2), 3.31 eV for interstitial Se (−, spin 1/2) and 3.65 eV for Cd on Se (−, spin 1/2). Where a defect costs more at a greater charge, by these energies it never takes that charge with the Fermi level in the gap. For interstitial Te (2−), Hg on Te (2−) and Cd on Te (2−) there is only a rough estimate from PBEsol, by which each would pin the Fermi level later. Around the Hg vacancy (2−), its nearest Se (at first 2.67 Å away) moves about 0.2 Å inwards, and its 3 nearest Te (at first 2.79 Å away) move about 0.45 Å inwards.", "Se on Hg (4+), Se on Hg (3+), Se on Cd (4+), Se on Cd (+), Se on Cd (3+), Te on Hg (4+), Te on Hg (3+), Te on Cd (4+), Te on Cd (3+), Hg on Se (4+), Hg on Se (3+), Hg on Te (4+), Hg on Te (3+), Cd on Te (4+) and Cd on Te (3+) are left out, since each doesn't hold that charge here, and takes electrons from the valence band or from distant atoms. Cd on Se (3−) is left out, since it doesn't hold that charge here, and gives electrons to the conduction band or to distant atoms. Whether a defect holds a charge was tested only in PBEsol or r²SCAN, so a state that is left out might be held with the Fermi level between r²SCAN's band edge and HSE06's. Both limits lie beyond r²SCAN's own band edges, so such a state could pin the Fermi level sooner. A hole or an electron in a wide orbital that is made of a band's own states is taken to move with that band's edge from r²SCAN to HSE06. The formation energies above include that change, which is 0.42 eV for the Se vacancy (2−), 0.42 eV for Hg on Se (4−), 0.42 eV for Cd on Se (4−), 0.21 eV for Cd on Se (−, spin 1/2) and 0.21 eV for Cd on Te (3−, spin 1/2).", "The remaining notes are on the crystal's structure and ground state.", "The ground state's bands, in r²SCAN+rVV10, touch or overlap only slightly, and that functional can close a real gap."]}, "run_times": {"this_property": ["Our DFT code, r²SCAN single point, 2 runs (4 atoms): 7 s (108 k-points) and 29 s (1,728 k-points) on 4 vCPUs (AMD EPYC).", "Our DFT code, r²SCAN single point with band energies, 2 runs (4 atoms, 392 k-points): 11 s (bands at 3 k-points) and 26 s (bands at 180 k-points) on 4 vCPUs (AMD EPYC).", "Our DFT code, r²SCAN single point with band energies (4 atoms, 392 k-points, bands at 663 k-points): 16 s on 16 vCPUs (AMD EPYC).", "Our DFT code, HSE06 single point (4 atoms, 108 k-points): 21 s on 16 vCPUs (AMD EPYC).", "Our DFT code, HSE06 single point with band energies (4 atoms, 108 k-points, bands at 3 k-points): 17 s on 16 vCPUs (Intel Xeon 6975P-C).", "Our DFT code, r²SCAN single point with band energies (4 atoms, 196 k-points, bands at 4 k-points): 5 s on 4 vCPUs (Intel Xeon 6975P-C).", "Our DFT code, r²SCAN DFPT permittivity and Born charges with their ground state (4 atoms, 64 k-points): 6.3 min on 4 vCPUs (Intel Xeon Platinum 8124M).", "Our DFT code, r²SCAN DFPT Γ-point phonons with their ground state (4 atoms, 64 k-points): 31 s on one H100 GPU.", "pydefect, finite-size charge corrections, 115 runs: 2 to 5 s each on 4 vCPUs, summing to 5.1 min.", "Its runs, timed or not, include those on the perfect crystal, and any on an element, but not those behind its hull of competing phases."]}}